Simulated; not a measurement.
{"formula": "TlSrMnCl6", "space_group": "P-3", "property": "magnetic ordering temperature, exchange couplings and magnons", "method": {"name": "r²SCAN+U+rVV10 (U = 1.7 eV on Mn) fit to collinear orders' energies, with a classical Monte Carlo", "program": "The DFT code and UppASD 6.0.2", "known_error": "On oxides and fluorides with a U it was mostly too low, and came within a quarter of the measured ordering temperature for 7 of 9 in our first test but only 1 of 11 in a second, where it gave 0.1 to 2 times the measured one, and it was far too high for a ferromagnetic iodide."}, "notes": ["These values belong to the calculated collinear order, which may well not be the real one, and another order would have others.", "The couplings are from the energies of collinear orders, with the relaxed crystal held. 8 runs were made, in cells of up to 72 atoms. The k-meshes have 6 to 16 points.", "The model leaves out anisotropy, which can hold a collinear order against a small gain.", "The Curie–Weiss temperature is much rougher than an ordering temperature, and can have the wrong sign where couplings compete.", "A coupling's neighbours are the number of such pairs that an atom of its first site has, on average.", "With the same couplings, quantum spins S would have mean-field and Curie–Weiss temperatures (S + 1)/S times as large as these classical ones.", "With a U the couplings and magnons may still be too strong. Classical spins order too low, which can hide that in the temperature.", "The values leave out spin–orbit coupling.", "The remaining notes are on the crystal's structure and ground state.", "In our tests on five chlorides and bromides, the gap in r²SCAN with a U was up to 1.5 eV too narrow.", "r²SCAN+U+rVV10 can choose the wrong magnetic order, or give one to a crystal that really has none."], "caution": "Some of these results are doubtful; see the notes after them.", "values": {"neel_temperature_K": null, "mean_field_temperature_K": null, "curie_weiss_temperature_K": -48, "model_keeps_the_order": false, "magnon_bandwidth_meV": null, "mean_spins_with_what_they_induce_μB": {"Mn": 5.0}, "chief_couplings": [{"pair": "Mn–Mn", "distance_Å": 6.99, "neighbours": 6, "spins": "parallel", "J_meV": -0.71}, {"pair": "Mn–Mn", "distance_Å": 7.56, "neighbours": 3, "spins": "opposed", "J_meV": -2.75}]}, "structure": {"cell": {"a": 6.986, "c": 11.94}, "sites": [["Tl", "1a", 0, 0, 0], ["Tl", "1b", 0, 0, 0.5], ["Sr", "2d", "1/3", "2/3", 0.2084], ["Mn", "2d", "1/3", "2/3", 0.7324], ["Cl", "6g", 0.0062, 0.3868, 0.6432], ["Cl", "6g", 0.066, 0.7173, 0.8846]], "relaxed_in": "r²SCAN+U+rVV10 (U = 1.7 eV on Mn)", "starting_structure": "a calculated one from the Alexandria database"}, "ground_state": {"method": "r²SCAN+U+rVV10", "program": "dft", "energy_above_hull_meV_per_atom": 83, "magnetic_order": "antiferromagnetic"}, "notes_on_the_results": {"notes": ["They are fitted to E = −Σ J e·e over pairs of unit vectors, so a positive J favours parallel spins. There are 3 couplings, out to 7.6 Å, which take in those of longer bonds. Of the couplings, 1 is too small to tell from none, and taken as none. The fit misses the energies by 0.15 meV per spin, where those energies span 8.5 meV per spin. So large a misfit could hide weak couplings that matter, so the results are rough.", "All of one atom's couplings add up to: Mn +4.01 meV. In such a sum each counts as positive where it favours this order. In the model, parallel spins lie 8.3 meV per spin above this order, with the structure held.", "Cooled in UppASD, the model ends in a spiral or canted state, 0.39 meV per spin below this order. That gain is 16.5% of the cooled state's energy. In that state the Mn–Mn pairs at 6.99 Å that are parallel in this order have a mean cosine of +0.10, and the Mn–Mn pairs at 7.56 Å that are opposed in this order have a mean cosine of −0.63.", "In a classical Monte Carlo (UppASD) the cooled state orders at 1.2 K, against 19 K in mean field. Since that state isn't the collinear order that was calculated, neither of its temperatures is given as a value. In one direction its order has next to no stiffness, since its layers or chains are hardly coupled or since couplings cancel, and a lone layer or chain of such spins never quite orders. So the Monte Carlo's figure is only an estimate: the temperature at which the order spreads across the finite sample that was simulated, or across one of its layers. Whether and where the real crystal orders would depend on its anisotropy and on quantum fluctuations, which are left out.", "The remaining notes are on the crystal's structure and ground state.", "The crystal's relaxation began in space group P-31c with 18 atoms in the primitive cell, and didn't keep that symmetry.", "Against the structure on which the magnetic orders were first compared, the lowest one's relaxation shifts atoms by up to 0.50 Å."]}, "run_times": {"this_property": ["r²SCAN+U+rVV10 single point, 8 runs (spin-polarised): from 11 s (36 atoms, 16 k-points) to 52 s (72 atoms, 6 k-points) on 16 vCPUs (Intel Xeon), summing to 4.0 min.", "UppASD, classical Heisenberg Monte Carlo temperature scan with the model's ground state (4 spins and 18 couplings per cell, supercells of some thousands of spins): 73 s on 16 vCPUs (AMD EPYC).", "Together these used 83 vCPU-minutes."]}}